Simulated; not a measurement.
{"material": "amorphous Sn₀.₆Hf₀.₄O₂ on Si", "family": "amorphous insulators on silicon, germanium and other cubic channels", "design": {"channel": "Si", "host": "Sn", "guest": "Hf", "share": 0.4, "nitrogen": 0}, "what": "band alignment of amorphous Sn₀.₆Hf₀.₄O₂ and Si(001), as the mean of 10 stacks", "method": "A stack is periodic, with two abrupt interfaces on Si(001), and has no native oxide, interlayer, hydrogen or fixed charge. The insulator has just enough extra anions to take the electrons of the faces' cut bonds. The insulator was melted and quenched between the faces by the learned potential PET-MAD, with every mass set to 25 u, under restraints that keep the channel whole, its back bonds free of anions, the anions apart and the film unpolarised. Then r²SCAN relaxed it for up to about eight steps at one k-point, with the channel's inner planes held, and lined up the two sides by the potentials at their atoms. The insulator's edges are medians over 6 cells of the glass alone, which PET-MAD quenched and r²SCAN relaxed. They are from PBE0 with 1/ε∞ of exact exchange, in one snapshot of PET-MAD's zero-point and 300 K vibrations. The channel's edges are HSE06's at r²SCAN's lattice, with the valence edge raised as spin–orbit coupling raises r²SCAN's. The code is our DFT code, but for the channel's lattice and spin–orbit shift and the glass's ε∞, which are VASP's. The optical permittivity is from r²SCAN in VASP.", "check_against_measurements": {"summary": "This method failed its check, against internal photoemission from one group on 12 channels and photoemission from seven groups on silicon. Between channels, a change in the insulator's conduction edge over the channel's valence edge was 0.68 eV off (root mean square), where 0.5 was allowed and predicting no change gives 0.70. A change of insulator was 0.69 eV off for electrons, against 0.64, and 0.87 for holes, against 0.92. Without silica, both were about twice as far off as predicting no change. Against internal photoemission, the conduction edges of insulators other than silica lay 0.5 eV too low on silicon, on average, and 0.5 eV too high on germanium. Barriers for holes were 0.7 eV too high on average, and Al₂O₃'s and HfO₂'s on silicon 0.9 to 2.3 eV too high. Nine of the alloy channels weren't compared, SiGe among them. The channel's gap, which the barrier for electrons subtracts, is unchecked, as are the density, the permittivity and the bonds.", "properties": {}}, "caveats": ["The potential feels no long-range field, and it sets where the ions near the interface end up, and so the interface's dipole. Melting eight pairs again in r²SCAN moved their mean barriers by up to 0.7 eV, and the standard errors leave that out.", "A stack has a gap if r²SCAN gives it over 0.3 eV at its one k-point. The others are averaged in, and the mean is unsound if they are the majority.", "By our own rule, a cell is partly crystallised if its cations' strongest Bragg peak is over half a perfect crystal's. Glassy ones have 0.15 to 0.4 of it, and some lie between.", "The hybrid's gaps of these glasses can miss those of real films by about 2 eV either way. Silica's is 9.9 eV against a measured 8.9 (Afanas'ev and Stesmans, 2000)."], "percent_of_stacks_with_a_gap": 40.0, "channel_gap_ev": 1.117, "values": {"electron_barrier_ev": null, "hole_barrier_ev": null, "insulator_gap_ev": 4.153, "density_g_cm3": 7.085, "optical_permittivity": 3.92}, "standard_errors_of_sampling": {"electron_barrier_ev": 0.123, "hole_barrier_ev": 0.124, "insulator_gap_ev": 0.074, "density_g_cm3": 0.104, "optical_permittivity": 0.051}, "standard_deviation_between_stacks_ev": 0.367, "with_the_glass_edges_from": {"r2scan": {"electron_barrier_ev": null, "hole_barrier_ev": null}, "hse06": {"electron_barrier_ev": null, "hole_barrier_ev": null}, "dielectric_dependent_pbe0_at_rest": {"electron_barrier_ev": null, "hole_barrier_ev": null}}, "partly_crystallised_but_counted_with_the_rest": {"stacks": "0 of 10", "cells_of_the_glass": "0 of 6"}, "definitions": "The barrier for holes is the channel's valence edge less the insulator's, and that for electrons is the insulator's conduction edge less the channel's. By our own rule, the glass's valence edge passes over one filled level for every 20 anions, which in oxides usually puts it 0.2 to 0.7 eV under the highest, and with nitrogen can put it further. Its conduction edge passes over up to as many empty levels that are spread over fewer than ten atoms.", "notes_on_the_results": {"why_null": "Most of this design's stacks have no gap, so charge can cross their interfaces and pin the line-up. The mean barriers are left null, as are those of each stack with no gap."}, "run_times": ["r²SCAN and HSE06 on the channel's crystal in our DFT code (8 atoms): 26 s on 16 vCPUs (Intel Xeon).", "melt, quench and vibrations of the glass with PET-MAD, 6 runs (105 atoms): 1,326 to 1,436 s each on 4 vCPUs (Intel Xeon).", "r²SCAN relaxation of the glass in our DFT code, 6 runs (105 atoms): 171 to 917 s each on 16 vCPUs (AMD EPYC, Intel Xeon).", "levels of the glass in our DFT code, once with HSE06 and twice with dielectric-dependent PBE0, 6 runs (105 atoms): 366 to 795 s each on 16 vCPUs (AMD EPYC, Intel Xeon).", "melt and quench of the insulator on the channel with PET-MAD, 10 runs (224 atoms): 489 to 1,281 s each on 16 vCPUs (AMD EPYC, Intel Xeon).", "r²SCAN relaxation of the stack in our DFT code, 10 runs (224 atoms): 305 to 777 s each on 16 vCPUs (AMD EPYC, Intel Xeon)."]}